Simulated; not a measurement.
{"formula": "Ga2SiS", "space_group": "I-42d", "property": "point defect", "of": {"defect": "S on Si's site"}, "method": {"name": "HSE06 supercell at one k-point, with the atoms held where r²SCAN left them after a search in PBEsol, and corrected for its size", "program": "VASP 6.6.1, with our DFT code for the band gap and the permittivities, and pydefect 0.10.1 for the correction"}, "notes": ["Charges from +2 to 0 were calculated, in a supercell of 48 atoms whose images lie 10.4 Å apart. There, at one mean-value k-point, away from Γ, VASP relaxed eight defect structures with PBEsol, and then, with r²SCAN, the best at each charge that the defect held. A relaxation stops, often at its first step in the second functional, once it is predicted to gain under 4 meV more in the first or 8 meV in the second, and that gain is counted. One that runs out of steps may have up to 50 meV left. The size correction (after Kumagai and Oba) uses a static permittivity of 13.5 to 14.8 by axis.", "Only the nearest neighbours are listed, so longer bonds may be left out.", "The remaining notes are on the crystal's structure and ground state.", "The gap in r²SCAN is typically 20 to 30% too narrow, by our tests."], "caution": "Some of these results are doubtful; see the notes after them.", "values": {"host_band_gap_eV": 2.12, "stable_charges": [2, 0], "further_charges_may_be_stable": true, "transition_levels": [{"charges": "+2/0", "above_valence_band_eV": 1.5, "below_conduction_band_eV": 0.61}]}, "structure": {"cell": {"a": 5.536, "c": 11.236}, "sites": [["Ga", "8d", 0.2392, 0.25, 0.125], ["Si", "4a", 0, 0, 0], ["S", "4b", 0, 0, 0.5]], "relaxed_in": "r²SCAN", "starting_structure": "a calculated one from the Alexandria database"}, "ground_state": {"method": "r²SCAN", "program": "our DFT code", "energy_above_hull_meV_per_atom": 51, "magnetic_order": "none"}, "notes_on_the_results": {"notes": ["VASP then ran HSE06 on four of the defect's structures and on the perfect cell, with the atoms held. Those are the states that were stable in r²SCAN or might become so, and the hybrid hasn't tested any other charge. The valence-band top is the perfect cell's highest level, moved by r²SCAN's step from its k-point to the true top, and the gap of 2.1 eV is HSE06's by our DFT code.", "As the Fermi level rises through the gap, the defect's charge goes from +2 to 0. (+2/0) lies 1.50 eV above the valence-band top and 0.61 eV below the conduction-band bottom. It takes more than one electron at once (negative U), and there the charge +1 lies 0.14 eV higher. No negative state was found to be stable in the gap.", "Counting from the valence-band top, the study from r²SCAN's energies, in the same gap, has (+2/0) at 1.45 eV.", "At a charge of +2, it has 4 Ga at 2.48 Å, where Si had 4 Ga at 2.38 Å. At a charge of 0, it has 4 Ga at 2.33 to 2.73 Å, where Si had 4 Ga at 2.38 Å, and lies 0.5 Å off the site.", "No run was made at a negative charge, since the search stops where PBEsol shows no level of the defect's own for more electrons, so such a state isn't ruled out."], "on_the_method": {"known_error": "This sort of defect wasn't checked systematically, but donors' levels deeper than 0.1 eV were 0.3 eV from measured ones on average, and anion vacancies' 0.5 eV."}}, "run_times": {"this_property": ["Our DFT code, r²SCAN single point (8 atoms, 75 k-points): 6 s on 4 vCPUs (AMD EPYC).", "Our DFT code, HSE06 single point with band energies (8 atoms, 75 k-points, bands at 2 k-points): 42 s on 16 vCPUs (AMD EPYC).", "Our DFT code, r²SCAN single point with band energies (8 atoms, 147 k-points, bands at 4 k-points): 6 s on 4 vCPUs (Intel Xeon 6975P-C).", "Our DFT code, r²SCAN DFPT Γ-point phonons, permittivity and Born charges with their ground state (8 atoms, 5×5×5 k-mesh, 9×9×9 k-mesh for the density and further k-points of its own for the field's response): 46 s on 16 vCPUs (AMD EPYC).", "pydefect, finite-size charge corrections, 13 runs: 2 to 3 s each on 4 vCPUs, summing to 31 s.", "Its runs, timed or not, include those on the perfect crystal, and the semilocal search for the defect's structures."]}}